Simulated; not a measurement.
{"formula": "Ba4B11O20F", "space_group": "Cmc2_1", "property": "band gap", "method": {"name": "HSE06, without phonons or spin–orbit coupling, but for the values that name the coupling", "program": "dft"}, "notes": ["Coordinates of k are in the reciprocal axes of the conventional cell."], "structure": {"cell": {"a": 18.841, "b": 10.727, "c": 8.648}, "sites": [["Ba", "4a", 0, 0.0845, 0], ["Ba", "4a", 0, 0.3283, 0.3689], ["Ba", "8b", 0.1728, 0.2519, 0.7037], ["B", "4a", 0, 0.3279, 0.7795], ["B", "8b", 0.0652, 0.4167, 0.0112], ["B", "8b", 0.148, 0.2536, 0.1033], ["B", "8b", 0.1627, 0.0993, 0.3143], ["B", "8b", 0.1798, 0.032, 0.0493], ["B", "8b", 0.19, 0.4671, 0.0295], ["O", "4a", 0, 0.2421, 0.6663], ["O", "4a", 0, 0.4761, 0.0544], ["O", "8b", 0.063, 0.369, 0.8481], ["O", "8b", 0.08, 0.3129, 0.1144], ["O", "8b", 0.1224, 0.4878, 0.5188], ["O", "8b", 0.1425, 0.1435, 0.0029], ["O", "8b", 0.1535, 0.0794, 0.4688], ["O", "8b", 0.1652, 0.0014, 0.214], ["O", "8b", 0.1713, 0.2185, 0.262], ["O", "8b", 0.203, 0.3409, 0.0395], ["O", "8b", 0.2434, 0.4471, 0.5291], ["F", "4a", 0, 0.0888, 0.2957]], "relaxed_in": "r²SCAN", "starting_structure": "a measured one from the Crystallography Open Database"}, "values": {"band_gap_eV": 6.69, "gap_type": "direct", "valence_top_at": "Γ", "conduction_bottom_at": "Γ", "least_direct_gap_eV": 6.69, "band_gap_with_spin_orbit_eV": 6.7}, "ground_state": {"method": "r²SCAN", "program": "dft", "energy_above_hull_meV_per_atom": 0, "band_gap_eV": 5.59, "magnetic_order": "none"}, "notes_on_the_results": {"notes": ["The valence bands are as high at a point near k = (0.08, 0.06, 0.28), to within 0.01 eV.", "The gap with spin–orbit coupling is HSE06's, plus the 0.01 eV that the coupling adds to the gap in r²SCAN on this structure."], "on_the_method": {"known_error": "In our tests on 19 crystals other than halides to which it gave over 6 eV, HSE06 missed the measured gap, mostly an edge of absorption, by 0.65 eV on average, and was usually too narrow."}}, "run_times": {"this_property": ["HSE06 single point with band energies (72 atoms, 9 k-points, bands at 6 k-points): 99 s on 32 vCPUs (AMD EPYC).", "r²SCAN+SOC single point with band energies (72 atoms, 16 k-points, with a search for the band edges over many further k-points): 9.4 min on 16 vCPUs (AMD EPYC).", "Together these used 3.4 vCPU-hours.", "Of these, the runs added for a study of the band edges with spin–orbit coupling (methods run: r²SCAN+SOC) used 2.5 vCPU-hours.", "A calculation may also rest on runs that weren't added for it."]}}